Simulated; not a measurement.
{"formula": "BaCaZnTe3", "space_group": "Cmcm", "property": "phonon spectrum", "method": {"name": "harmonic phonons by finite displacements in r²SCAN+rVV10", "program": "Our DFT code for the forces and phonopy 4.13 for the interpolation, with our own scripts for the force constants and sums", "known_error": "In our tests of r²SCAN, 11 of 136 crystals with a measured structure had an imaginary mode, and in 7 crystals whose lowest mode was at 20i to 73i cm⁻¹, VASP's lay within 9 cm⁻¹ of it."}, "notes": ["The force constants are from frozen waves at 6 distinct wavevectors, on a superlattice that is at least 8 Å across.", "The LO–TO splitting is from Born charges and ε∞ found by perturbation theory in our DFT code with r²SCAN.", "The optical frequencies at Γ are without the shift of the longitudinal modes.", "The zone's boundary is listed only where a wave doubles the cell.", "The dispersion's lines are in the reciprocal axes of the conventional cell, and run from Γ up to the wave that doubles the primitive cell. A point with * is interpolated, which is least sure for the lowest branches, and can make a real mode imaginary. At ζ = 0 the longitudinal modes have their shift for that direction. On a superlattice under 10 Å across, a low mode with * can be off by half or more, as one was in our test of HfVGe.", "A negative frequency is an imaginary one.", "Wavevectors q are in the reciprocal axes of the conventional cell. After ≡ comes the shortest equivalent one.", "The values leave out spin–orbit coupling.", "The remaining notes are on the crystal's structure and ground state.", "The gap in r²SCAN+rVV10 is typically 20 to 30% too narrow, by our tests.", "With spin–orbit coupling a gap in r²SCAN+rVV10 is usually too narrow, so it needn't be nearer the real one than the gap without."], "caution": "Some of these results are doubtful; see the notes after them.", "values": {"has_imaginary_modes": true, "most_imaginary_frequency_cm-1": -12, "most_imaginary_at": "q = (1, 0, 0) ≡ (0, 1, 0)", "highest_frequency_cm-1": 216, "optical_frequencies_at_gamma_cm-1": [29, 41, 44, 47, 57, 66, 70, 74, 74, 81, 84, 84, 86, 86, 90, 97, 99, 111, 117, 118, 118, 118, 123, 154, 156, 159, 159, 166, 185, 189, 193, 200, 211], "highest_longitudinal_frequency_at_gamma_cm-1": 216, "frequencies_at_zone_boundary_cm-1": {"q = (1, 0, 0) ≡ (0, 1, 0)": [-12, 32, 40, 42, 50, 54, 54, 55, 57, 58, 58, 62, 75, 78, 83, 88, 92, 97, 98, 99, 116, 119, 120, 120, 123, 130, 153, 157, 159, 159, 165, 174, 193, 201, 207, 215], "q = (0, 0, 1/2)": [14, 14, 27, 27, 38, 38, 60, 60, 66, 66, 76, 76, 82, 82, 86, 86, 90, 90, 94, 94, 111, 111, 118, 118, 121, 121, 159, 159, 161, 161, 179, 179, 193, 193, 213, 213], "q = (1, 0, 1/2) ≡ (0, 1, 1/2)": [28, 28, 46, 46, 50, 50, 52, 52, 55, 55, 67, 67, 73, 73, 84, 84, 94, 94, 98, 98, 114, 114, 120, 120, 126, 126, 159, 159, 159, 159, 168, 168, 205, 205, 205, 205], "q = (1/2, 1/2, 0)": [41, 45, 47, 55, 55, 56, 62, 68, 69, 71, 78, 84, 85, 86, 87, 92, 94, 97, 106, 113, 116, 117, 119, 123, 123, 132, 152, 153, 155, 159, 160, 174, 188, 195, 200, 203], "q = (1/2, 1/2, 1/2)": [43, 43, 51, 51, 58, 58, 70, 70, 72, 72, 79, 79, 85, 85, 87, 87, 93, 93, 107, 107, 117, 117, 123, 123, 128, 128, 151, 151, 159, 159, 165, 165, 195, 195, 200, 200]}, "dispersion_cm-1": {"(ζ, 0, 0)": {"ζ = 0": [0, 0, 0, 29, 41, 44, 47, 57, 66, 70, 74, 74, 81, 84, 84, 86, 89, 90, 97, 99, 111, 117, 118, 118, 123, 132, 154, 156, 159, 166, 185, 189, 191, 193, 200, 211], "ζ = 1/2*": [41, 44, 53, 53, 55, 56, 61, 62, 65, 80, 81, 84, 85, 86, 86, 88, 95, 97, 107, 113, 116, 117, 119, 123, 123, 132, 152, 153, 155, 159, 160, 174, 189, 195, 199, 202], "ζ = 1": [-12, 32, 40, 42, 50, 54, 54, 55, 57, 58, 58, 62, 75, 78, 83, 88, 92, 97, 98, 99, 116, 119, 120, 120, 123, 130, 153, 157, 159, 159, 165, 174, 193, 201, 207, 215]}, "(0, ζ, 0)": {"ζ = 0": [0, 0, 0, 29, 41, 44, 47, 57, 66, 70, 74, 74, 83, 84, 84, 86, 86, 97, 99, 104, 111, 118, 118, 118, 123, 124, 154, 156, 159, 159, 166, 185, 189, 200, 205, 215], "ζ = 1/2*": [-4, 25, 30, 34, 41, 46, 47, 57, 62, 63, 70, 71, 75, 83, 88, 88, 89, 97, 98, 99, 116, 117, 118, 119, 123, 128, 154, 156, 159, 159, 166, 178, 192, 203, 203, 215], "ζ = 1": [-12, 32, 40, 42, 50, 54, 54, 55, 57, 58, 58, 62, 75, 78, 83, 88, 92, 97, 98, 99, 116, 119, 120, 120, 123, 130, 153, 157, 159, 159, 165, 174, 193, 201, 207, 215]}, "(0, 0, ζ)": {"ζ = 0": [0, 0, 0, 34, 41, 44, 47, 57, 66, 70, 74, 75, 81, 84, 84, 86, 90, 92, 97, 99, 111, 117, 118, 118, 118, 123, 154, 159, 159, 166, 172, 185, 193, 193, 211, 216], "ζ = 1/4*": [5, 14, 18, 31, 38, 41, 52, 61, 65, 69, 75, 77, 80, 82, 84, 89, 90, 91, 95, 96, 111, 113, 118, 118, 120, 122, 157, 159, 159, 164, 175, 183, 193, 193, 211, 215], "ζ = 1/2": [14, 14, 27, 27, 38, 38, 60, 60, 66, 66, 76, 76, 82, 82, 86, 86, 90, 90, 94, 94, 111, 111, 118, 118, 121, 121, 159, 159, 161, 161, 179, 179, 193, 193, 213, 213]}}, "density_of_states": {"bin_width_cm-1": 20, "percent_of_modes": [1, 5, 14, 14, 18, 11, 9, 11, 5, 8, 4], "percent_imaginary": "<0.1"}, "mean_frequency_cm-1": null, "zero_point_energy_meV_per_atom": null, "vibrational_entropy_J_per_K_mol_atoms": null, "isochoric_heat_capacity_J_per_K_mol_atoms": null}, "structure": {"cell": {"a": 4.499, "b": 14.931, "c": 11.73}, "sites": [["Ba", "4c", 0, 0.2498, 0.25], ["Ca", "4a", 0, 0, 0], ["Zn", "4c", 0, 0.5374, 0.25], ["Te", "4c", 0, 0.9302, 0.25], ["Te", "8f", 0, 0.36, 0.5671]], "relaxed_in": "r²SCAN+rVV10", "starting_structure": "a calculated one from the Open Quantum Materials Database"}, "ground_state": {"method": "r²SCAN+rVV10", "program": "our DFT code", "energy_above_hull_meV_per_atom": 18, "magnetic_order": "none"}, "notes_on_the_results": {"notes": ["There are imaginary modes at 1 of the 6 wavevectors that were calculated. The lowest calculated mode is 12i cm⁻¹ at the zone-boundary point q = (1, 0, 0) ≡ (0, 1, 0). It has 53% of its kinetic energy on Te and 37% on Ba, and moves the atoms mostly along c. Ba moves furthest. So the crystal would probably distort at 0 K, unless zero-point motion prevents it. Heat can make such a structure stable, which harmonic phonons can't show.", "The sums over the modes don't count as values, since they need every mode to be real. With every imaginary mode taken as a real one of the same size, the sums over the zone give a mean frequency of 108 cm⁻¹, a zero-point energy of 20.1 meV per atom, and at 298 K an entropy of 44.7 and a heat capacity of 24.3 J/(K·mol of atoms). The lowest gap in the spectrum runs from 139 to 151 cm⁻¹."]}, "run_times": {"this_property": ["Our DFT code, r²SCAN+rVV10 single point (12 atoms, 96 k-points): 35 s on 4 vCPUs (Intel Xeon).", "Our DFT code, r²SCAN+rVV10 single point, 55 runs: from 15 s (12 atoms, 96 k-points) to 48 s (24 atoms, 48 k-points) on 16 vCPUs (AMD EPYC), summing to 30 min.", "Our DFT code, r²SCAN DFPT permittivity and Born charges with their ground state (12 atoms, 48 k-points, further k-points of its own for the field's response): 53 s on 16 vCPUs (AMD EPYC).", "phonopy, phonon spectrum and thermal properties from given force constants (12 atoms): 3 s on 4 vCPUs (AMD EPYC).", "phonopy, phonon density of states from given force constants (12 atoms): 2 s on 4 vCPUs (AMD EPYC).", "phonopy, phonon dispersion from given force constants (12 atoms): 2 s on 4 vCPUs (AMD EPYC).", "Together these used 8.4 vCPU-hours."]}}